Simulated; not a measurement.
{"formula": "Ca2TiVO6", "space_group": "P2_1/m", "property": "a calculation that gave no result", "of": {"calculation": "magnetocrystalline anisotropy", "settings": {"functional": "r2SCAN", "self-consistent": false}}, "method": {"name": "magnetocrystalline anisotropy, for the crystal as relaxed in r²SCAN+U (U = 1.4 eV on Ti and 1 eV on V)", "program": "dft"}, "notes": ["The remaining notes are on the crystal's structure and ground state.", "r²SCAN+U can choose the wrong magnetic order, or give one to a crystal that really has none.", "A U can give moments to a compound with one d electron that really has none, as it does the metal SrVO₃, and VO₂, whose ions really pair."], "structure": {"cell": {"a": 5.316, "b": 7.618, "c": 5.424, "beta": 90.95}, "sites": [["Ca", "2e", 0.0092, 0.25, 0.5408], ["Ca", "2e", 0.4949, 0.25, 0.0423], ["Ti", "2a", 0, 0, 0], ["V", "2d", 0.5, 0, 0.5], ["O", "2e", 0.5736, 0.25, 0.4828], ["O", "2e", 0.9264, 0.25, 0.9787], ["O", "4f", 0.2167, 0.04, 0.2948], ["O", "4f", 0.2884, 0.0372, 0.7915]], "relaxed_in": "r²SCAN+U (U = 1.4 eV on Ti and 1 eV on V)", "starting_structure": "a calculated one from the Open Quantum Materials Database"}, "ground_state": {"method": "r²SCAN+U", "program": "dft", "energy_above_hull_meV_per_atom": 10, "magnetic_order": "antiferromagnetic"}, "notes_on_the_results": {"notes": ["The anisotropy is not settled, since second variation couldn't be solved, and self-consistent runs alone aren't made for an order of so low a symmetry. The finest k-mesh has 192 points, with a smearing of 0.1 eV."]}, "run_times": {"this_calculation": ["r²SCAN single point with force-theorem magnetic anisotropy, stopped by an error (20 atoms, 64 k-points, spin-polarised): 52 s on 16 vCPUs (AMD EPYC).", "r²SCAN single point, 2 runs (20 atoms, spin-polarised): 37 s (64 k-points) and 81 s (192 k-points) on 16 vCPUs (AMD EPYC).", "pymatgen, Ewald sums of magnetic dipoles: 2 s on 4 vCPUs (AMD EPYC).", "Together these used 45 vCPU-minutes."]}}